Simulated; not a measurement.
{"formula": "PrOs4Sb12", "space_group": "Im-3", "property": "orbital make-up of the electronic states", "method": {"name": "r²SCAN, with Löwdin's projections of the states", "program": "our DFT code", "known_error": "In our tests on 61 crystals, our DFT code and VASP agreed within 0.05 eV on a centre and 1 point on a share nine times in ten, but another choice of orbitals often changes a share by 10 to 60% of itself, and typically moves a centre by 0.1 eV, or by 0.3 for an early metal's d and 0.7 for a metal's p."}, "notes": ["Our DFT code projects the states on free atoms' orbitals, made orthogonal by Löwdin's method, and our own script averages over energy, so counts and shares are approximate.", "A shell's centre is the mean energy of the middle 80% of its filled states, over all its element's atoms, and its marks are the means around their 10% and 90% points. Its count includes its share of the bonds, so a formally empty shell has one too.", "Energies are from the Fermi level, and states are counted down to −12 eV, or −17 for Pr 5d, Sb 5s and Sb 5p. A shell may have gaps between its marks, so its centre is a mean and needn't be a level. Weight in a distant band can pull a mark far out, and the centre too.", "Densities of states are of both spins, and are converged to about 5%, except beside narrow peaks and in dips. Those at the Fermi level are averaged over about 0.1 eV, so beside a steep edge they take in its tail.", "The rest of the states lies in shells that aren't named, such as most elements' outer s, or in no orbital, as between the atoms. Most metals' empty p shells aren't projected on, so their neighbours' counts and shares take in part of that weight.", "The d shell of Pr is wide enough to take in part of the neighbours' states, so its weight in the filled states and at the Fermi level can be too high.", "These states are calculated without spin–orbit coupling, which would split Os 5d and Sb 5p.", "The remaining notes are on the crystal's structure and ground state.", "Pr is calculated as trivalent, with its 4f electrons held in the core, so their moment and levels are left out. Its PAW file is pslibrary's, regenerated with an added f projector that was set by agreement with VASP.", "The ground state's values with spin–orbit coupling are our DFT code's without it, plus the changes that VASP finds in r²SCAN, since our DFT code can't add it with our PAW files that hold 4f electrons in the core."], "structure": {"cell": {"a": 9.365}, "sites": [["Pr", "2a", 0, 0, 0], ["Os", "8c", 0.25, 0.25, 0.25], ["Sb", "24g", 0, 0.1567, 0.34]], "relaxed_in": "r²SCAN", "starting_structure": "a calculated one from the Materials Project"}, "values": {"filled_shells": {"Pr 5d": {"electrons_per_atom": 2.1, "centre_eV": -2.59, "lower_mark_eV": null, "upper_mark_eV": -0.4}, "Os 5d": {"electrons_per_atom": 7.3, "centre_eV": -1.98, "lower_mark_eV": -4.8, "upper_mark_eV": -0.4}, "Sb 5s": {"electrons_per_atom": 1.6, "centre_eV": -9.09, "lower_mark_eV": -11.2, "upper_mark_eV": -4.7}, "Sb 5p": {"electrons_per_atom": 3.2, "centre_eV": -2.87, "lower_mark_eV": -6.6, "upper_mark_eV": -0.5}}, "states_at_the_fermi_level_per_eV_per_atom": 0.58, "mean_states_per_eV_per_atom_in_ranges_from_the_fermi_level": {"−1.5 to 0 eV": 1.01, "−0.3 to 0 eV": 1.08, "0 to 0.3 eV": 0.19, "0 to 1.5 eV": 0.16}, "shares_at_the_fermi_level_percent": {"Sb 5p": 57, "Os 5d": 36, "Pr 5d": 2, "Sb 5s": 1, "the rest": 5}, "states_at_the_fermi_level_per_eV_per_atom_of_its_element": {"Pr 5d": 0.16, "Os 5d": 0.88, "Sb 5s": 0.012, "Sb 5p": 0.46}}, "ground_state": {"method": "r²SCAN", "program": "our DFT code", "energy_above_hull_meV_per_atom": 0, "magnetic_order_without_4f_moments": "none"}, "notes_on_the_results": {"notes": ["Part of Pr 5d lies far down, among the s bands, which pull its lower mark down to −8.3 eV, so that isn't given as a value.", "Within 1.5 eV of the Fermi level the density of states, per eV and atom and averaged over about 0.1 eV, is highest (1.32) at −1.10 eV. Unaveraged, it is under 0.002, as in a gap or a very light band, from about +0.49 to +1.09 eV.", "The remaining notes are on the crystal's structure and ground state.", "The ground state's Fermi level lies about 0.6 eV below a gap of about 0.4 eV, with 1 hole between them for every 17 atoms."]}, "run_times": {"this_property": ["Our DFT code, r²SCAN single point with density of states (17 atoms, 6×6×6 k-mesh, 10×10×10 k-mesh for the density of states): 35 s on 16 vCPUs (AMD EPYC)."]}}